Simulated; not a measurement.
{"series": "MoO(CH2CHCH2)* → MoO* + CH2CHCH2*, on the clean faces of conductors", "what_changes": "the face", "about": "These values are gathered from the members' own records, and the series may have further members that aren't given here. A pair of members is compared in the methods that have both. The methods disagree on it if two put it in opposite orders, each by more than any stated margin, and it's otherwise too close to tell if one is within that margin. Signs are counted likewise. A percentage is null where the mean size is within the margin. Agreement between methods doesn't show that they're right.", "quantities": [{"quantity": "the reaction's energy, in eV", "methods_and_checks": ["Plane-wave PAW DFT. rev-vdW-DF2 made the structures and vibrations, from starts that learned potentials proposed, and r²SCAN+rVV10, optB88-vdW and RPBE are single points on those structures. optB88-vdW is close kin to rev-vdW-DF2, so their agreement shows little, and RPBE has no dispersion, so it binds large fragments too weakly. A star marks what is adsorbed. Each fragment is alone in its cell on a clean face, where a film that grows is crowded and rough. Energies are electronic, with no zero-point energy unless they say so. Against 9 binding energies of H, O and small molecules on Ru, Rh and Ir, derived from measurements, the mean absolute error was 0.33 eV (29% of the mean size) in rev-vdW-DF2, 0.49 (43%) in r²SCAN+rVV10, 0.33 (29%) in optB88-vdW and 0.29 (25%) in RPBE. In rev-vdW-DF2, all of them were too strong. RPBE's error is mostly that of NH₃ and two alkanes, which it binds too weakly or not at all. In rev-vdW-DF2, 7 differences between them of over 0.2 eV (0.61 on average) were 25% off, and 100% had the right sign. So rev-vdW-DF2 missed our pass mark (0.2 eV and 25%, with differences under 50% off and 85% right in sign). Trends between faces are barely tested. No measured case had a halogen, a precursor or a large ligand, or was on Mo or a compound. In all 26 whole reactions that were checked against tabulated enthalpies (of metal halides, carbonyls and RuO₄), all four methods put the way from the gaseous precursor to the film too far uphill, by a mean 1.6 to 1.9 eV a molecule (47% to 57% of the mean size). Their spread doesn't show this error, and how it's shared among the steps is unknown."], "members": [{"member": "Mo(110)", "rev-vdW-DF2": 0.42, "r²SCAN+rVV10": 0.42, "optB88-vdW": 0.45, "RPBE": 0.53}, {"member": "Mo(111)", "rev-vdW-DF2": 0.24, "r²SCAN+rVV10": 0.32, "optB88-vdW": 0.13, "RPBE": -0.02}, {"member": "Mo(321)", "rev-vdW-DF2": -0.36, "r²SCAN+rVV10": -0.38, "optB88-vdW": -0.42, "RPBE": -0.53}], "agreement": {"margin": 0.05, "all methods but RPBE": {"on_each_member's_sign": {"agree": 3, "disagree": 0}, "on_each_pair's_order": {"agree": 3, "disagree": 0}}, "all methods": {"on_each_member's_sign": {"agree": 2, "disagree": 0, "too_close_to_tell": 1}, "on_each_pair's_order": {"agree": 3, "disagree": 0}}, "r²SCAN+rVV10 against rev-vdW-DF2": {"on_each_member's_sign": {"agree": 3, "disagree": 0}, "on_each_pair's_order": {"agree": 3, "disagree": 0}, "mean_difference": 0.02, "mean_absolute_difference_as_percent_of_the_mean_size": 9.8, "mean_absolute_difference_in_changes_between_members_as_percent_of_their_mean_size": 12.8}, "optB88-vdW against rev-vdW-DF2": {"on_each_member's_sign": {"agree": 3, "disagree": 0}, "on_each_pair's_order": {"agree": 3, "disagree": 0}, "mean_difference": -0.0467, "mean_absolute_difference_as_percent_of_the_mean_size": 19.6, "mean_absolute_difference_in_changes_between_members_as_percent_of_their_mean_size": 17.9}, "RPBE against rev-vdW-DF2": {"on_each_member's_sign": {"agree": 2, "disagree": 0, "too_close_to_tell": 1}, "on_each_pair's_order": {"agree": 3, "disagree": 0}, "mean_difference": -0.107, "mean_absolute_difference_as_percent_of_the_mean_size": 52.9, "mean_absolute_difference_in_changes_between_members_as_percent_of_their_mean_size": 47.4}}}, {"quantity": "the barrier, as the rise from the reactants to the highest of them, the top and the products, in eV", "methods_and_checks": ["Plane-wave PAW DFT. rev-vdW-DF2 made the structures and vibrations, from starts that learned potentials proposed, and r²SCAN+rVV10, optB88-vdW and RPBE are single points on those structures. optB88-vdW is close kin to rev-vdW-DF2, so their agreement shows little, and RPBE has no dispersion, so it binds large fragments too weakly. A star marks what is adsorbed. Each fragment is alone in its cell on a clean face, where a film that grows is crowded and rough. Energies are electronic, with no zero-point energy unless they say so. Against 15 barriers of small molecules on Ru, Rh, Ir and NiAl, derived from measurements (three are those of functionals that match molecular beams, one of them RPBE), the mean absolute error was 0.41 eV (46% of the mean size) in rev-vdW-DF2, 0.50 (55%) in r²SCAN+rVV10, 0.35 (39%) in optB88-vdW and 0.16 (18%) in RPBE. On average rev-vdW-DF2 put the 7 from the gas 0.56 eV (77%) too low, the 5 splittings on the surface 0.29 eV (31%) too low and the 3 recombinations 0.28 eV (22%) too high. In rev-vdW-DF2, 29 differences between them of over 0.2 eV (0.87 on average) were 58% off, and 86% had the right sign. So rev-vdW-DF2 missed our pass mark (0.2 eV and 25%, with differences under 50% off and 85% right in sign). RPBE met it. Trends between faces are barely tested. No measured case had a halogen, a precursor or a large ligand, or was on Mo or a silicide. In all 26 whole reactions that were checked against tabulated enthalpies (of metal halides, carbonyls and RuO₄), all four methods put the way from the gaseous precursor to the film too far uphill, by a mean 1.6 to 1.9 eV a molecule (47% to 57% of the mean size). Their spread doesn't show this error, and how it's shared among the steps is unknown."], "members": [{"member": "Mo(110)", "note": "On the lowest proposed path DFT found no saddle, and its start relaxed straight to the products. ", "rev-vdW-DF2": 1.17, "r²SCAN+rVV10": 1.26, "optB88-vdW": 1.18, "RPBE": 1.29}, {"member": "Mo(111)", "note": "The reactants are still whole on both sides of this saddle, so it only changes how they're bound.", "rev-vdW-DF2": 0.59, "r²SCAN+rVV10": 0.69, "optB88-vdW": 0.53, "RPBE": 0.47}, {"member": "Mo(321)", "rev-vdW-DF2": 0.47, "r²SCAN+rVV10": 0.52, "optB88-vdW": 0.5, "RPBE": 0.56}], "agreement": {"margin": 0.05, "all methods but RPBE": {"on_each_member's_sign": {"agree": 3, "disagree": 0}, "on_each_pair's_order": {"agree": 2, "disagree": 0, "too_close_to_tell": 1}}, "all methods": {"on_each_member's_sign": {"agree": 3, "disagree": 0}, "on_each_pair's_order": {"agree": 2, "disagree": 1}}, "r²SCAN+rVV10 against rev-vdW-DF2": {"on_each_member's_sign": {"agree": 3, "disagree": 0}, "on_each_pair's_order": {"agree": 3, "disagree": 0}, "mean_difference": 0.08, "mean_absolute_difference_as_percent_of_the_mean_size": 10.8, "mean_absolute_difference_in_changes_between_members_as_percent_of_their_mean_size": 7.1}, "optB88-vdW against rev-vdW-DF2": {"on_each_member's_sign": {"agree": 3, "disagree": 0}, "on_each_pair's_order": {"agree": 2, "disagree": 0, "too_close_to_tell": 1}, "mean_difference": -0.00667, "mean_absolute_difference_as_percent_of_the_mean_size": 4.5, "mean_absolute_difference_in_changes_between_members_as_percent_of_their_mean_size": 12.9}, "RPBE against rev-vdW-DF2": {"on_each_member's_sign": {"agree": 3, "disagree": 0}, "on_each_pair's_order": {"agree": 2, "disagree": 1}, "mean_difference": 0.03, "mean_absolute_difference_as_percent_of_the_mean_size": 14.8, "mean_absolute_difference_in_changes_between_members_as_percent_of_their_mean_size": 34.3}}}]}